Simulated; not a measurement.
{"formula": "Ag2HgGeS4", "space_group": "I-42m", "property": "electric field gradients and quadrupole couplings", "method": {"name": "r²SCAN", "program": "dft", "known_error": "These runs use's own PAW data, which differ from the ground state's."}, "notes": ["The gradients are for atoms at rest. Vzz is the tensor's principal value of largest size. A coupling is the size of eQVzz/h, for the isotope's tabulated quadrupole moment Q (Stone, IAEA, INDC(NDS)-0833, 2021).", "Spin–orbit coupling is left out, which can move the gradients at and beside Hg. In our tests it moved some heavy elements' by next to nothing, and Bi's in Bi₂Se₃ by over half.", "We haven't compared a gradient at Hg with measurement, so the known error doesn't cover it.", "The remaining notes are on the crystal's structure and ground state.", "r²SCAN puts Cu's and Ag's filled d levels too high, so such a compound's gap is typically 0.6 to 1.1 eV too narrow, and can close."], "structure": {"cell": {"a": 5.627, "c": 11.701}, "sites": [["Ag", "4d", 0, 0.5, 0.25], ["Hg", "2a", 0, 0, 0], ["Ge", "2b", 0, 0, 0.5], ["S", "8i", 0.2232, 0.2232, 0.3837]], "relaxed_in": "r²SCAN", "starting_structure": "a calculated one from the Alexandria database"}, "values": {"sites": {"Ag": {"Vzz_1e21_V_per_m2": -4.59, "asymmetry": 0.0}, "Hg": {"Vzz_1e21_V_per_m2": 16.1, "asymmetry": 0.0, "Vzz_axis": "along c", "isotope": "201Hg", "quadrupole_coupling_size_MHz": 151, "highest_NQR_line_MHz": 75.5}, "Ge": {"Vzz_1e21_V_per_m2": -0.43, "asymmetry": 0.0, "isotope": "73Ge", "quadrupole_coupling_size_MHz": 2.06, "highest_NQR_line_MHz": 0.343}, "S": {"Vzz_1e21_V_per_m2": 12.5, "asymmetry": 0.72, "isotope": "33S", "quadrupole_coupling_size_MHz": 21.0, "highest_NQR_line_MHz": 11.4}}}, "ground_state": {"method": "r²SCAN", "program": "dft", "energy_above_hull_meV_per_atom": 11, "magnetic_order": "none"}, "notes_on_the_results": {"notes": ["The remaining notes are on the crystal's structure and ground state.", "The crystal lies 11 meV per atom above another structure of this formula, one from the Materials Project in space group Pc."]}, "run_times": {"this_property": ["r²SCAN single point with electric field gradients (8 atoms, 200 k-points): 26 s on 4 vCPUs (Intel Xeon)."]}}